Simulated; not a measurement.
{"formula": "Ca2Ta2O6F", "space_group": "Fd-3m", "property": "optical response and colour of a metal", "method": {"name": "r²SCAN", "program": "dft", "known_error": "In our tests on 21 metals, its reflectance near 633 nm missed the measured one by 4 percentage points in the median, but by 19 to 28 in copper, TiN and AuAl₂, and in an earlier test by 38 in VN."}, "notes": ["The spectrum is that of independent particles, without local fields or spin–orbit coupling. The free electrons' damping isn't calculated, but taken as 0.1 eV. The transitions between bands are smeared by 0.1 eV, and their lifetimes, which would smooth peaks and dips, are left out.", "A reflectance is a flat surface's at normal incidence, and the colour is that of its mirror reflection in daylight. They and ε are means over polarisations. The film is free-standing and has that mean ε, and the sunlight is AM1.5G. The sphere is far smaller than the wavelength, and a value for a range is a mean over photon energy.", "These are the figures of the magnetic order that is given, and can change much with that order. The plasma energy and colour can be far off if the moments are false.", "The remaining notes are on the crystal's structure and ground state.", "Without a U, r²SCAN can turn an insulating oxide or halide with moments into a metal.", "r²SCAN can give a metal moments that are too large, or that the real one lacks, and can choose the wrong order."], "caution": "Some of these results are doubtful; see the notes after them.", "structure": {"origin_choice": 2, "cell": {"a": 10.333}, "sites": [["Ca", "16c", 0, 0, 0], ["Ta", "16d", 0.5, 0.5, 0.5], ["O", "48f", 0.4166, 0.125, 0.125], ["F", "8a", 0.125, 0.125, 0.125]], "relaxed_in": "r²SCAN", "starting_structure": "a measured one from the Crystallography Open Database"}, "values": {"unscreened_plasma_energy_of_free_electrons_eV": null, "lowest_plasmon_eV": null, "interband_onset_eV": null, "reflectance_percent": {"450 nm": 14, "550 nm": 12, "633 nm": 11, "650 nm": 11}, "permittivity_at_633_nm": {"ε1": 4.0, "ε2": 0.23}, "interband_ε2": {"0.5 eV": 8.4, "0.75 eV": 5.4, "1 eV": 0.38, "1.25 eV": 0.14, "1.5 eV": 0.16, "2 eV": 0.23, "3 eV": 0.21, "5 eV": 3.7}, "colour_CIELAB": {"L*": 41, "a*": 0, "b*": -5, "C*": 5}, "sunlight_absorbed_by_an_opaque_piece_percent": 87, "daylight_through_a_10_nm_film_percent": 95, "absorption_of_a_small_sphere_in_water_um2_per_um3": {"400 to 700 nm": 0.77, "700 to 1350 nm": 1.0}, "mean_interband_ε2_from_800_to_2500_nm": 2.2}, "ground_state": {"method": "r²SCAN", "program": "dft", "energy_above_hull_meV_per_atom": 77, "magnetic_order": "ferromagnetic"}, "notes_on_the_results": {"notes": ["In this method it is a semimetal, whose few free carriers depend on how the Fermi level is smeared. Their plasma energy comes out about 0.5 eV, which is too rough to count as a value, and the plasmon gets none either.", "Up to 8 eV, the mean ε₂ of the transitions between bands has local peaks of 0.73 at 3.8 eV and 6.9 at 5.4 eV. It is already over 1 at 0.3 eV, the lowest energy that is looked at, so no onset is given. But it falls under 1 higher up. Counting only energies below 5 eV, it stays there longest from 0.91 eV, and that stretch ends at 4.63 eV.", "Between 0.5 and 5 eV, a small sphere of it in water absorbs with its most prominent peak at 0.84 eV, where its cross-section for each volume is 22 μm² per μm³ and ε is −1.6 + 2.3i. The sphere's plasmon needs ε₁ near −3.5 and a small ε₂.", "The remaining notes are on the crystal's structure and ground state.", "The Ta ions lie on a symmetry axis and, by a rough count from the net moment, may have their d level partly filled, and no run started from a Jahn–Teller distortion that alternates from ion to ion. So r²SCAN could have missed a gap that needs such a distortion, or an order of the orbitals or charges."]}, "run_times": {"this_property": ["r²SCAN single point with independent-particle optics (22 atoms, 7×7×7 k-mesh, 128 empty bands, spin-polarised): 11 min on 16 vCPUs (AMD EPYC)."]}}